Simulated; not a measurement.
{"formula": "Pd5AuSn4", "space_group": "Immm", "property": "optical response and colour of a metal", "method": {"name": "r²SCAN", "program": "dft", "known_error": "In our tests on 21 metals, its reflectance near 633 nm missed the measured one by 4 percentage points in the median, but by 19 to 28 in copper, TiN and AuAl₂, and in an earlier test by 38 in VN."}, "notes": ["The spectrum is that of independent particles, without local fields or spin–orbit coupling. The free electrons' damping isn't calculated, but taken as 0.1 eV. The transitions between bands are smeared by 0.1 eV, and their lifetimes, which would smooth peaks and dips, are left out.", "A reflectance is a flat surface's at normal incidence, and the colour is that of its mirror reflection in daylight. They and ε are means over polarisations. The film is free-standing and has that mean ε, and the sunlight is AM1.5G. The sphere is far smaller than the wavelength, and a value for a range is a mean over photon energy.", "The lowest plasmon is taken as the first energy at which ε₁ rises through zero with an ε₂ under 2, or under 5 if that zero is sharp. The strongest peak of energy loss can lie far higher. Over 8 eV ε₁ often grazes zero, so the plasmon can be many eV wide, and another zero could have counted. Its energy hasn't been tested against measurement."], "values": {"unscreened_plasma_energy_of_free_electrons_eV": 5.46, "least_unscreened_plasma_energy_over_polarisations_eV": 4.32, "polarisation_of_plasmon_and_onset": "along a", "lowest_plasmon_eV": 9.98, "interband_onset_eV": null, "reflectance_percent": {"450 nm": 51, "550 nm": 60, "633 nm": 63, "650 nm": 65}, "permittivity_at_633_nm": {"ε1": -8.8, "ε2": 15}, "interband_ε2": {"0.5 eV": 92, "0.75 eV": 51, "1 eV": 31, "1.25 eV": 25, "1.5 eV": 20, "2 eV": 14, "3 eV": 10, "5 eV": 6.6}, "plasmonic_quality_−ε1/ε2_at_633_nm": 0.6, "colour_CIELAB": {"L*": 82, "a*": 0, "b*": 8, "C*": 8}, "sunlight_absorbed_by_an_opaque_piece_percent": 32, "daylight_through_a_10_nm_film_percent": 30, "width_of_hyperbolic_range_eV": 0.0, "absorption_of_a_small_sphere_in_water_um2_per_um3": {"400 to 700 nm": 21, "700 to 1350 nm": 4.2}, "mean_interband_ε2_from_800_to_2500_nm": 39}, "structure": {"cell": {"a": 3.613, "b": 8.492, "c": 12.525}, "sites": [["Pd", "2a", 0, 0, 0], ["Pd", "8l", 0, 0.216, 0.1638], ["Au", "2d", 0.5, 0, 0.5], ["Sn", "4h", 0, 0.2562, 0.5], ["Sn", "4j", 0.5, 0, 0.24]], "relaxed_in": "r²SCAN", "starting_structure": "a calculated one from the Alexandria database"}, "ground_state": {"method": "r²SCAN", "program": "dft", "energy_above_hull_meV_per_atom": 90, "magnetic_order": "none"}, "notes_on_the_results": {"notes": ["The free electrons' plasma energy is 5.46 eV (6.4 along a, 5.5 along b and 4.3 along c). The plasmon is given for light polarised along a, where the crystal conducts best. With the transitions between bands, the lowest plasmon lies at 9.98 eV, where that polarisation's ε₁ rises through zero and ε₂, with the free electrons' part, is 1.9.", "For light polarised along a, the ε₂ of the transitions between bands is already over 1 at 0.3 eV, the lowest energy that is looked at, so no onset is given. A clear window, in which it stays under 1 just above the plasmon, is looked for only where the plasmon lies under 5 eV.", "At 633 nm, by axis, ε is −11 + 14i along a, −11 + 15i along b and −4.4 + 16i along c. Depending on the polarisation, it reflects 67% along a, 67% along b and 56% along c, a contrast of 11 points.", "The absorption of a small sphere of it in water has no strong, clear peak between 0.5 and 5 eV, but rises to 75 μm² per μm³ by 5 eV. The sphere's plasmon needs ε₁ near −3.5 and a small ε₂."]}, "run_times": {"this_property": ["r²SCAN single point with independent-particle optics (10 atoms, 320 k-points, 160-point k-mesh for the optics, 166 bands, k·p interpolation between the k-points): 3.4 min on 4 vCPUs (Intel Xeon)."]}}